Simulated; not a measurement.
{"title": "PHC(CH₃)₃* → PH₂* + CH₂C(CH₃)₂(g), at the two atoms of one dimer (Si–PHC(CH₃)₃ and Si–H) on otherwise H-covered Si(001)-2×1", "sort": "β-hydride elimination", "process": "epitaxy on Si from the vapour, or its doping, pretreatment or contamination", "equation": "PHC(CH₃)₃* → PH₂* + CH₂C(CH₃)₂(g)", "surface": "H-covered Si(001)-2×1: rows of dimers, eight to a cell. Each dangling bond bears H, except at the reacting site. The site is the two atoms of one dimer (Si and Si), of which the first bears PHC(CH₃)₃ and the second H. In the equation, * marks a group on the surface.", "series": [{"series": "β-hydride elimination, as the reaction changes (crystal: Si; face: (001)-2×1; cover of the other sites: H; site: the two atoms of one dimer; other atom's group: H)", "what_changes": "the reaction", "here": "PHC(CH₃)₃* → PH₂* + CH₂C(CH₃)₂(g), at the two atoms of one dimer (Si–PHC(CH₃)₃ and Si–H)"}, {"series": "β-hydride elimination, as the crystal changes (reaction: PHC(CH₃)₃* → PH₂* + CH₂C(CH₃)₂(g); face: (001)-2×1; cover of the other sites: H; site: the two atoms of one dimer; other atom's group: H)", "what_changes": "the crystal", "here": "Si, at the two atoms of one dimer (Si–PHC(CH₃)₃ and Si–H)"}, {"series": "β-hydride elimination, as the top layers change (reaction: PHC(CH₃)₃* → PH₂* + CH₂C(CH₃)₂(g); crystal: Si; face: (001)-2×1; cover of the other sites: H; site: the two atoms of one dimer; other atom's group: H)", "what_changes": "the top layers", "here": "the crystal's own, at the two atoms of one dimer (Si–PHC(CH₃)₃ and Si–H)"}], "method": {"slab": "The slab has 7 atomic layers, and was built at the bulk's r²SCAN+rVV10 lattice constants. Its lowest two layers are held, as is the underside's ending of H. The top's reconstruction and cover were chosen, and weren't tested against others. For this record DFT relaxed all but the 64 held atoms of the slab's 174 (Si₁₁₂PC₄H₅₇), in a periodic cell of 15.37 by 15.37 Å at 90° (2.36 nm²) that is 27.5 Å high.", "dft": "Plane-wave PAW DFT in our DFT code, with a cutoff of 510 eV (around which the plane waves fade out), the single k-point (0.25, 0.25), Gaussian smearing of 0.02 eV and a dipole correction. Each gas is one molecule in a box, at the same cutoff. Structures were converged on r²SCAN+rVV10's own forces, to 0.03 eV/Å unless a doubt says otherwise, by our optimiser, in which a learned potential only chooses the next point. Each energy is then a single point with a search for lower electronic states, magnetic ones included. The values in HSE06-D3(BJ), rev-vdW-DF2, RPBE and ωB97M-V are such single points on r²SCAN+rVV10's structures, and not those methods' own minima or saddles. RPBE has no dispersion term, so can put a state that dispersion binds, as it does a large adsorbed molecule, far too high.", "search": "Paths were searched with the potential PET-MAD (PET-MAD-S 1.6, learned from r²SCAN without spin), with D3(BJ) added. From 3 choices of reacting atoms it relaxed 110 poses with the bonds half made, tried to climb from 16 of them to saddles, and drove the bonds from 10 other starts, and found 10 paths, repeats included. 5 of the lowest paths were then tried in DFT. The record gives one that runs downhill from the gas if there is one, and otherwise the lowest, preferring those without side reactions. Each saddle has a negative curvature in DFT, and was followed down on both sides. A lower path, or another reaction altogether, may exist.", "clusters": "A value “on a cluster” is the slab's in ωB97M-V, plus the named method's less ωB97M-V's on C4H13PSi, which is cut from each structure around the reacting atoms, with H on its 3 cut bonds. A gas is its own cluster. Those runs are our DFT code's, all-electron and scalar-relativistic, with the functionals in x2c-TZVPPall with added diffuse functions, and with no counterpoise correction. CCSD(T) is on restricted Hartree–Fock orbitals, with a frozen core and frozen natural orbitals, in x2c-TZVPPall, and MP2 adds the step to x2c-QZVPPall with diffuse functions, without extrapolating. Whatever the cluster leaves out, such as most of a molecule's binding by dispersion, stays the hybrid's. As a test of the cut, the change from r²SCAN+rVV10 to ωB97M-V in the reaction energy differs by 0.07 eV between cluster and slab, or 6% of that value.", "zero_point_terms": "They are harmonic, from the vibrations of 16 atoms at and around the reacting bonds, with all the others held. Each is for r²SCAN+rVV10's own states, and needn't suit a method whose value is between others.", "warnings": "The optimiser's points go through the program's interface for dynamics, which can warn of a trajectory's energy whenever the search jumps to an unrelated structure. A real change of electronic state at a given structure shows against its single point, and is then listed as a doubt."}, "known_errors": ["Too few measurements were found to check this sort of step. Against 2 barriers to ethylene's leaving from ethyl groups on Si(001), with and without Ge, with zero-point terms added and the lowest of our mechanisms for each, r²SCAN+rVV10 was off by 0.06 eV on average (3% of their mean size), and too high in 1. On the same structures the error was 0.17 eV (9%) in HSE06-D3(BJ), 0.16 eV (8%) in rev-vdW-DF2, 0.59 eV (31%) in RPBE. Both references rest on desorption peaks with an assumed prefactor, and are uncertain by about 15%.", "In 94 random steps of this kind, a second search with two to four times the tries found a path more than 0.1 eV lower, or one with no barrier, in 6, where barriers averaged 1.0 eV. Six slower ones hadn't ended, and neither search can find a mechanism that wasn't among its routes.", "On our structures, mostly of non-metals, VASP's single points repeated 133 of r²SCAN+rVV10's barriers to 0.008 eV on average (1% of their mean size), and 159 reaction energies to 0.012 eV (1%). A finer k-mesh moved such values by under 0.01 eV on average (under 1%), and by 0.17 eV at most.", "Energies are electronic ones, extrapolated to no smearing, with no zero-point, thermal or entropy terms and no spin–orbit coupling. They hold for this slab and coverage, and the slab's size wasn't varied for this case."], "doubts": ["Some of these results are doubtful; see the notes after them."], "reacting_bonds": {"site_and_mechanism": "the group's β H atom goes to the P atom that bore the alkyl", "bonds_to_form": ["H168–P160"], "bonds_to_break": ["C166–H168", "P160–C161"], "bonds_free_to_break_or_stay": ["P160–C166"]}, "outcome": "One saddle was found on the path.", "values": [{"quantity": "barrier", "definition": "The energy of the saddle less that of the surface before the step.", "eV": {"r²SCAN+rVV10": 2.45, "CCSD(T) on a cluster": null, "HSE06-D3(BJ)": 2.68, "rev-vdW-DF2": 2.3, "RPBE": 1.85, "ωB97M-V": 3.07}, "agreement": "The slab's 4 methods with dispersion span 0.77 eV, or 31% of r²SCAN+rVV10's value.", "zero_point_term_to_add_eV": {"r²SCAN+rVV10": -0.18}}, {"quantity": "reverse barrier", "definition": "The energy of the saddle less that of the path's end.", "eV": {"r²SCAN+rVV10": 1.55, "CCSD(T) on a cluster": null, "HSE06-D3(BJ)": 1.77, "rev-vdW-DF2": 1.5, "RPBE": 1.44, "ωB97M-V": 2.18}, "agreement": "The slab's 4 methods with dispersion span 0.68 eV, or 44% of r²SCAN+rVV10's value.", "zero_point_term_to_add_eV": {"r²SCAN+rVV10": -0.03}}, {"quantity": "reaction energy", "definition": "The energy of the products apart less that of the surface before the step. It's negative where the step releases energy. The surface after was relaxed from this path's end, and may not be in its lowest form.", "eV": {"r²SCAN+rVV10": 1.18, "CCSD(T) on a cluster": 1.22, "HSE06-D3(BJ)": 1.26, "rev-vdW-DF2": 1.09, "RPBE": 0.21, "ωB97M-V": 1.22}, "agreement": "The slab's 4 methods with dispersion agree on the sign, and span 0.17 eV, or 14% of r²SCAN+rVV10's value. RPBE, without dispersion, has the same sign as r²SCAN+rVV10.", "zero_point_term_to_add_eV": {"r²SCAN+rVV10": -0.18}}, {"quantity": "reaction energy before anything leaves", "definition": "The energy of the path's end less that of the surface before the step.", "eV": {"r²SCAN+rVV10": 0.9, "CCSD(T) on a cluster": 0.88, "HSE06-D3(BJ)": 0.91, "rev-vdW-DF2": 0.8, "RPBE": 0.41, "ωB97M-V": 0.89}, "agreement": "The slab's 4 methods with dispersion agree on the sign, and span 0.11 eV, or 12% of r²SCAN+rVV10's value. RPBE, without dispersion, has the same sign as r²SCAN+rVV10.", "zero_point_term_to_add_eV": {"r²SCAN+rVV10": -0.15}}, {"quantity": "desorption energy of what leaves", "definition": "The energy of the products apart less that of the path's end. It includes the surface's relaxation afterwards, and no barrier to it was searched for.", "eV": {"r²SCAN+rVV10": 0.28, "CCSD(T) on a cluster": 0.34, "HSE06-D3(BJ)": 0.35, "rev-vdW-DF2": 0.29, "RPBE": -0.2, "ωB97M-V": 0.34}, "agreement": "The slab's 4 methods with dispersion agree on the sign, and span 0.07 eV, or 25% of r²SCAN+rVV10's value. RPBE, without dispersion, has the opposite sign to r²SCAN+rVV10.", "zero_point_term_to_add_eV": {"r²SCAN+rVV10": -0.03}}], "rate_constants": {"about": "log₁₀ of rates in s⁻¹ over one saddle at one site, by harmonic transition-state theory. Each takes its method's energies, and r²SCAN+rVV10's quantum vibrations of the atoms that the zero-point terms cover, with those under 50 cm⁻¹ raised to that. The spread is that of the methods with dispersion. It isn't the whole error, since tunnelling, other paths, anharmonic motion and the other atoms' entropy are left out. None is given where a barrier is too low for the theory, or from a molecule that the method binds by under 3kT. They haven't been checked against measurements, and aren't rates of growth or etching.", "tables": [{"of": "From the surface before the step over the saddle.", "rates": [{"celsius": 400, "log10_per_second": {"r²SCAN+rVV10": -2.9, "HSE06-D3(BJ)": -4.6, "rev-vdW-DF2": -1.7, "RPBE": 1.6, "ωB97M-V": -7.5}, "spread_in_decades": 5.8}, {"celsius": 600, "log10_per_second": {"r²SCAN+rVV10": 1.1, "HSE06-D3(BJ)": -0.2, "rev-vdW-DF2": 2.0, "RPBE": 4.6, "ωB97M-V": -2.4}, "spread_in_decades": 4.4}, {"celsius": 800, "log10_per_second": {"r²SCAN+rVV10": 3.7, "HSE06-D3(BJ)": 2.6, "rev-vdW-DF2": 4.4, "RPBE": 6.5, "ωB97M-V": 0.8}, "spread_in_decades": 3.6}, {"celsius": 1000, "log10_per_second": {"r²SCAN+rVV10": 5.4, "HSE06-D3(BJ)": 4.5, "rev-vdW-DF2": 6.0, "RPBE": 7.8, "ωB97M-V": 3.0}, "spread_in_decades": 3.0}]}, {"of": "Backwards from the path's end over the saddle. The molecule can desorb instead, so this doesn't rank gases by how readily they react.", "rates": [{"celsius": 400, "log10_per_second": {"r²SCAN+rVV10": 0.3, "HSE06-D3(BJ)": -1.3, "rev-vdW-DF2": 0.7, "RPBE": null, "ωB97M-V": -4.5}, "spread_in_decades": 5.2}, {"celsius": 600, "log10_per_second": {"r²SCAN+rVV10": 2.9, "HSE06-D3(BJ)": 1.6, "rev-vdW-DF2": 3.2, "RPBE": null, "ωB97M-V": -0.8}, "spread_in_decades": 4.0}, {"celsius": 800, "log10_per_second": {"r²SCAN+rVV10": null, "HSE06-D3(BJ)": 3.5, "rev-vdW-DF2": null, "RPBE": null, "ωB97M-V": 1.5}}]}]}, "notes": ["Where two minima follow each other on the path, the saddle between them wasn't located. They can differ in conformation or in bonding.", "CCSD(T) on a cluster gave no energy for the saddle. A closed shell or a doublet on the cluster can't stand for the slab's spin."], "states": {"about": "All of these are r²SCAN+rVV10's, unless a key names another method. An atom's number is its place in the cell, and a bonded neighbour is any atom within about 1.3 times the sum of the covalent radii, which at a saddle can be a mere contact. Energies count from the surface before the step, with any arriving gas far away. An imaginary wavenumber is from DFT's curvature along a direction that the optimiser's model gave, so its size is a lower limit. Stiff vibrations are the harmonic ones above 1300 cm⁻¹, of the atoms around the reacting bonds alone. Bader's charges are left out where their basins were doubtful, and on a slab with covalent bonds between like atoms, where their signs can mislead. Löwdin's are on another scale, and are too positive by the electrons that their orbitals miss, as their mean shows. Atoms' moments are Hirshfeld's. A slab's gap and edges are those of the whole thin slab at its k-points, surface states and underside included, so they aren't the material's own. Those points omit Γ, so they can overstate even the slab's gap, and serve only to compare states. Where a molecule has no bound empty level, its LUMO is a state of its box. The dipole is the whole cell's, and is positive where its positive end is on top.", "in_order": [{"state": "the surface before the step", "is": "a minimum", "energy_eV": 0.0, "lengths_Å": {"H168–P160": 2.87, "C166–H168": 1.09, "P160–C161": 1.88, "P160–C166": 2.74}, "bonded_neighbours_Å": {"P160": "H174 1.42, C161 1.88, Si11 2.26", "C161": "C170 1.52, C166 1.53, C162 1.53, P160 1.88", "C166": "H168 1.09, H167 1.09, H169 1.09, C161 1.53", "H168": "C166 1.09"}, "loewdin_charges_e": {"P160": 0.14, "C161": -0.03, "C166": -0.45, "H168": 0.19, "mean of all atoms": 0.04}, "gap_eV": {"r²SCAN+rVV10": 1.97, "HSE06-D3(BJ)": 2.43}, "band_edges_from_the_vacuum_eV": {"r²SCAN+rVV10": {"highest_filled": -5.25, "lowest_empty": -3.28}, "HSE06-D3(BJ)": {"highest_filled": -5.51, "lowest_empty": -3.08}}, "dipole_e_Å": 0.36}, {"state": "the path's start", "is": "a minimum", "energy_eV": 0.0, "lengths_Å": {"H168–P160": 2.94, "C166–H168": 1.09, "P160–C161": 1.88, "P160–C166": 2.73}}, {"state": "intermediate 1", "is": "a minimum", "energy_eV": 0.0, "lengths_Å": {"H168–P160": 2.88, "C166–H168": 1.09, "P160–C161": 1.88, "P160–C166": 2.73}}, {"state": "the saddle", "is": "a saddle", "energy_eV": 2.45, "lengths_Å": {"H168–P160": 1.94, "C166–H168": 1.2, "P160–C161": 3.01, "P160–C166": 2.93}, "angles_deg": {"C166–H168–P160": 137, "C161–P160–H168": 44, "C166–P160–H168": 16}, "imaginary_wavenumber_per_cm": 198, "bonded_neighbours_Å": {"P160": "H174 1.42, Si11 2.24", "C161": "C166 1.42, C162 1.48, C170 1.48", "C166": "H167 1.09, H169 1.09, H168 1.20, C161 1.42", "H168": "C166 1.20"}, "loewdin_charges_e": {"P160": -0.21, "C161": 0.19, "C166": -0.42, "H168": 0.18, "mean of all atoms": 0.04}, "moments_muB": {"cell": 0.0, "P160": -0.3, "C161": 0.28}, "gap_eV": {"r²SCAN+rVV10": 1.4, "HSE06-D3(BJ)": 1.83}, "dipole_e_Å": 0.86}, {"state": "intermediate 2", "is": "a minimum", "energy_eV": 0.97, "lengths_Å": {"H168–P160": 1.42, "C166–H168": 3.86, "P160–C161": 3.5, "P160–C166": 3.71}}, {"state": "the path's end", "is": "a minimum", "energy_eV": 0.9, "lengths_Å": {"H168–P160": 1.42, "C166–H168": 4.52, "P160–C161": 5.2, "P160–C166": 5.66}, "bonded_neighbours_Å": {"P160": "H168 1.42, H174 1.42, Si11 2.27", "C161": "C166 1.33, C170 1.50, C162 1.50", "C166": "H167 1.08, H169 1.08, C161 1.33", "H168": "P160 1.42"}, "loewdin_charges_e": {"P160": -0.02, "C161": 0.1, "C166": -0.35, "H168": 0.04, "mean of all atoms": 0.04}, "gap_eV": {"r²SCAN+rVV10": 1.97, "HSE06-D3(BJ)": 2.42}, "dipole_e_Å": 0.23}, {"state": "the surface after the step", "is": "a minimum", "lengths_Å": {"H168–P160": 1.42}, "stiff_vibrations_per_cm": [2370, 2379], "bonded_neighbours_Å": {"P160": "H168 1.42, H174 1.42, Si11 2.27", "H168": "P160 1.42"}, "loewdin_charges_e": {"P160": -0.01, "H168": 0.04, "mean of all atoms": 0.04}, "gap_eV": {"r²SCAN+rVV10": 1.97, "HSE06-D3(BJ)": 2.42}, "band_edges_from_the_vacuum_eV": {"r²SCAN+rVV10": {"highest_filled": -5.35, "lowest_empty": -3.38}, "HSE06-D3(BJ)": {"highest_filled": -5.6, "lowest_empty": -3.18}}, "dipole_e_Å": 0.23}, {"state": "the leaving gas", "is": "a molecule of C₄H₈", "bonded_neighbours_Å": {"C161": "C166 1.33, C162 1.50, C170 1.50", "C166": "H167 1.08, H169 1.08, C161 1.33"}, "loewdin_charges_e": {"C161": 0.1, "C166": -0.36, "mean of all atoms": 0.04}, "homo_lumo_gap_eV": {"r²SCAN+rVV10": 5.79, "HSE06-D3(BJ)": 6.18}}]}, "structures": {"about": "Positions in Å of the reacting groups and the atoms that hold them, with the vacuum along +z. The slab is periodic in its plane, so two bonded atoms may be printed a cell apart. The minima and saddles are r²SCAN+rVV10's.", "the path's start": "Si11 8.46 7.70 15.03; P160 8.35 7.99 17.27; C161 6.58 7.75 17.86; C162 5.94 6.47 17.33; H163 4.93 6.36 17.73; H164 5.85 6.48 16.24; H165 6.52 5.59 17.61; C166 6.65 7.68 19.39; H167 5.64 7.59 19.80; H168 7.23 6.82 19.73; H169 7.11 8.58 19.81; C170 5.80 8.99 17.44; H171 4.78 8.96 17.84; H172 6.28 9.90 17.81; H173 5.72 9.07 16.35; H174 8.85 6.69 17.57", "the saddle": "Si11 8.35 7.69 15.03; P160 7.31 7.77 17.02; C161 5.45 7.18 19.30; C162 4.83 5.90 18.90; H163 4.16 5.56 19.70; H164 4.20 6.02 18.01; H165 5.56 5.12 18.73; C166 6.77 7.23 19.84; H167 7.18 6.28 20.16; H168 7.48 7.58 18.93; H169 6.94 8.04 20.56; C170 4.61 8.41 19.30; H171 4.01 8.42 20.22; H172 5.22 9.31 19.29; H173 3.91 8.42 18.46; H174 7.37 6.36 17.18", "the path's end": "Si11 8.40 7.69 14.99; P160 7.39 7.72 17.02; C161 6.57 12.63 18.49; C162 6.07 11.22 18.58; H163 5.11 11.18 19.12; H164 5.88 10.81 17.59; H165 6.78 10.57 19.09; C166 7.74 13.01 19.00; H167 8.39 12.30 19.50; H168 8.20 8.76 17.54; H169 8.08 14.03 18.92; C170 5.66 13.58 17.77; H171 4.65 13.55 18.18; H172 6.03 14.61 17.82; H173 5.57 13.30 16.71; H174 8.21 6.69 17.57"}, "notes_on_the_results": {"doubts": ["Another proposed path, which might be lower, came to nothing in DFT. It reacted in another way first.", "The single point of the saddle has a force of 0.53 eV/Å, where the run that made its structure had 0.02. That run had no spin, and the single point has moments."]}, "run_times": ["relaxations with the learned potential PET-MAD and D3(BJ) (174 atoms): 83 s on 8 vCPUs (Intel Xeon).", "search for the step's paths with the learned potential PET-MAD and D3(BJ) (174 atoms): 3,900 s on 16 vCPUs (AMD EPYC).", "r²SCAN+rVV10 relaxation in our DFT code, with the learned potential PET-MAD choosing the steps, 2 runs (162 to 174 atoms): 64 to 73 s each on 16 vCPUs (AMD EPYC, Intel Xeon).", "r²SCAN+rVV10 single point in our DFT code, with a search for lower electronic states, 7 runs (162 to 174 atoms): 124 to 335 s each on 16 vCPUs (AMD EPYC, Intel Xeon).", "r²SCAN+rVV10 search for saddles and their ends in our DFT code, with the learned potential PET-MAD choosing the steps, 2 runs (174 atoms): 5,051 to 54,034 s each on 16 vCPUs (AMD EPYC, Intel Xeon).", "r²SCAN+rVV10 relaxation of a molecule in our DFT code, with the learned potential PET-MAD choosing the steps (12 atoms): 31 s on 8 vCPUs (AMD EPYC).", "r²SCAN+rVV10 single point of a molecule in our DFT code, with a search for lower electronic states (12 atoms): 52 s on 8 vCPUs (AMD EPYC).", "rev-vdW-DF2 single point of a molecule in our DFT code, with a search for lower electronic states (12 atoms): 22 s on 8 vCPUs (AMD EPYC 9755).", "RPBE single point of a molecule in our DFT code, with a search for lower electronic states (12 atoms): 12 s on 8 vCPUs (AMD EPYC).", "HSE06-D3(BJ) single point of a molecule in our DFT code, with a search for lower electronic states (12 atoms): 29 s on 8 vCPUs (Intel Xeon).", "ωB97M-V single point of a molecule in our DFT code, with a search for lower electronic states (12 atoms): 76 s on 8 vCPUs (AMD EPYC).", "rev-vdW-DF2 single point in our DFT code, with a search for lower electronic states (174 atoms): 201 s on 16 vCPUs (Intel Xeon).", "RPBE single point in our DFT code, with a search for lower electronic states (174 atoms): 184 s on 16 vCPUs (Intel Xeon).", "HSE06-D3(BJ) single point in our DFT code, with a search for lower electronic states (174 atoms): 30 s on one H100.", "ωB97M-V single point in our DFT code, with a search for lower electronic states (174 atoms): 79 s on one H100.", "rev-vdW-DF2 single points on 3 structures in our DFT code, with a search for lower electronic states (174 atoms): 405 s on 16 vCPUs (AMD EPYC).", "RPBE single points on 3 structures in our DFT code, with a search for lower electronic states (174 atoms): 437 s on 16 vCPUs (Intel Xeon).", "HSE06-D3(BJ) single points on 3 structures in our DFT code, with a search for lower electronic states (174 atoms): 73 s on one H100.", "ωB97M-V single points on 3 structures in our DFT code, with a search for lower electronic states (174 atoms): 282 s on one H100.", "r²SCAN+rVV10 force constants by finite differences in our DFT code, 4 runs (162 to 174 atoms): 764 to 4,612 s each on 16 vCPUs (AMD EPYC, Intel Xeon).", "r²SCAN+rVV10 force constants by finite differences in our DFT code (12 atoms): 257 s on 8 vCPUs (AMD EPYC).", "single points of a molecule or a capped cluster in HSE06-D3(BJ), ωB97M-V, r²SCAN+rVV10, in a triple-zeta basis, in our DFT code, 4 runs (7 to 19 atoms): 5 to 15 s each on 8 vCPUs (AMD EPYC, AMD EPYC 9755, Intel Xeon).", "CCSD(T) of a molecule or a capped cluster in a triple-zeta basis, with MP2 in a quadruple-zeta one, in our DFT code, 2 runs (19 atoms): 46 to 124 s each on 16 vCPUs (AMD EPYC, Intel Xeon).", "CCSD(T) of a molecule or a capped cluster in a triple-zeta basis, with MP2 in a quadruple-zeta one, in our DFT code, 2 runs (7 to 12 atoms): 10 to 42 s each on 8 vCPUs (AMD EPYC 9755, Intel Xeon)."]}